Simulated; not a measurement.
{"formula": "Li2ScGaBr6", "space_group": "R3", "property": "orbital make-up of the electronic states", "method": {"name": "r²SCAN+rVV10, with Löwdin's projections of the states", "program": "our DFT code", "known_error": "In our tests on 61 crystals, our DFT code and VASP agreed within 0.05 eV on a centre and 1 point on a share nine times in ten, but another choice of orbitals often changes a share by 10 to 60% of itself, and typically moves a centre by 0.1 eV, or by 0.3 for an early metal's d and 0.7 for a metal's p."}, "notes": ["Our DFT code projects the states on free atoms' orbitals, made orthogonal by Löwdin's method, and our own script averages over energy, so counts and shares are approximate.", "A shell's centre is the mean energy of the middle 80% of its filled states, over all its element's atoms, and its marks are the means around their 10% and 90% points. Its count includes its share of the bonds, so a formally empty shell has one too.", "Energies are from the valence-band top, and states are counted down to −17 eV. A shell may have gaps between its marks, so its centre is a mean and needn't be a level. Weight in a distant band can pull a mark far out, and the centre too.", "The shares of the highest filled and the lowest empty state are means over any states that are degenerate with them. Those within 0.3 eV can differ, since a flatter band nearby can outweigh that state.", "The rest of the states lies in shells that aren't named, such as most elements' outer s, or in no orbital, as between the atoms. Most metals' empty p shells aren't projected on, so their neighbours' counts and shares take in part of that weight.", "The d shell of Sc is wide enough to take in part of the neighbours' states, so its weight in the filled states can be too high.", "These states are calculated without spin–orbit coupling, which would split Br 4p.", "The remaining notes are on the crystal's structure and ground state.", "The gap of a halide in r²SCAN+rVV10 is typically 25 to 35% too narrow, by our tests."], "structure": {"cell": {"a": 6.909, "c": 19.184}, "sites": [["Li", "3a", 0, 0, 0], ["Li", "3a", 0, 0, 0.4867], ["Sc", "3a", 0, 0, 0.6751], ["Ga", "3a", 0, 0, 0.1905], ["Br", "9b", 0.0079, 0.3386, 0.4138], ["Br", "9b", 0.0116, 0.6196, 0.255]], "relaxed_in": "r²SCAN+rVV10", "starting_structure": "a calculated one from the Alexandria database"}, "values": {"filled_shells": {"Sc 3d": {"electrons_per_atom": 1.5, "centre_eV": null, "lower_mark_eV": null, "upper_mark_eV": -1.5}, "Ga 4s": {"electrons_per_atom": 1.9, "centre_eV": -2.88, "lower_mark_eV": -5.1, "upper_mark_eV": -0.1}, "Ga 4p": {"electrons_per_atom": 1.0, "centre_eV": null, "lower_mark_eV": null, "upper_mark_eV": -1.8}, "Br 4p": {"electrons_per_atom": 5.5, "centre_eV": -2.49, "lower_mark_eV": -3.9, "upper_mark_eV": -1.4}}, "shares_within_0.3_eV_of_the_valence_band_top_percent": {"Br 4p": 55, "Ga 4s": 38, "Sc 3d": 4, "the rest": 3}, "shares_within_0.3_eV_of_the_conduction_band_bottom_percent": {"Sc 3d": 86, "Br 4p": 8, "Ga 4p": 3, "the rest": 3}, "shares_of_the_highest_filled_state_percent": {"Br 4p": 54, "Ga 4s": 40, "Sc 3d": 2, "the rest": 3}, "shares_of_the_lowest_empty_state_percent": {"Sc 3d": 85, "Ga 4p": 7, "Br 4p": 4, "the rest": 4}}, "ground_state": {"method": "r²SCAN+rVV10", "program": "our DFT code", "energy_above_hull_meV_per_atom": 67, "magnetic_order": "none"}, "notes_on_the_results": {"notes": ["Part of Sc 3d lies far down, among the s bands, which pull its lower mark down to −9.7 eV, and can pull its centre too, which comes out at −3.04 eV, so neither is given as a value.", "Part of Ga 4p lies far down, among the s bands, which pull its lower mark down to −14.7 eV, and can pull its centre too, which comes out at −4.86 eV, so neither is given as a value."]}, "run_times": {"this_property": ["Our DFT code, r²SCAN+rVV10 single point with density of states (10 atoms, 5×5×5 k-mesh, 10×10×10 k-mesh for the density of states): 43 s on 16 vCPUs (Intel Xeon)."]}}